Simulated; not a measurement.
{"formula": "Ti3VW", "space_group": "P-1", "property": "orbital make-up of the electronic states", "method": {"name": "r²SCAN, with Löwdin's projections of the states", "program": "our DFT code", "known_error": "In our tests on 61 crystals, our DFT code and VASP agreed within 0.05 eV on a centre and 1 point on a share nine times in ten, but another choice of orbitals often changes a share by 10 to 60% of itself, and typically moves a centre by 0.1 eV, or by 0.3 for an early metal's d and 0.7 for a metal's p."}, "notes": ["Our DFT code projects the states on free atoms' orbitals, made orthogonal by Löwdin's method, and our own script averages over energy, so counts and shares are approximate.", "A shell's centre is the mean energy of the middle 80% of its filled states, over all its element's atoms, and its marks are the means around their 10% and 90% points. Its count includes its share of the bonds, so a formally empty shell has one too.", "Energies are from the Fermi level, and states are counted down to −17 eV. A shell may have gaps between its marks, so its centre is a mean and needn't be a level. Weight in a distant band can pull a mark far out, and the centre too.", "Densities of states are of both spins, and are converged to about 5%, except beside narrow peaks and in dips. Those at the Fermi level are averaged over about 0.1 eV, so beside a steep edge they take in its tail.", "The rest of the states lies in shells that aren't named, such as most elements' outer s, or in no orbital, as between the atoms. Most metals' empty p shells aren't projected on, so their neighbours' counts and shares take in part of that weight.", "These states are calculated without spin–orbit coupling, which would split W 5d.", "The remaining notes are on the crystal's structure and ground state.", "r²SCAN can give a metal moments that are too large, or that the real one lacks, and can choose the wrong order."], "structure": {"cell": {"a": 2.826, "b": 6.88, "c": 8.87, "alpha": 108.22, "beta": 90.03, "gamma": 98.69}, "sites": [["Ti", "2i", 0.129, 0.1114, 0.1616], ["Ti", "2i", 0.3729, 0.7015, 0.5468], ["Ti", "2i", 0.3773, 0.6999, 0.0508], ["V", "2i", 0.1758, 0.1093, 0.6486], ["W", "2i", 0.0191, 0.4926, 0.7482]], "relaxed_in": "r²SCAN", "starting_structure": "a calculated one from the Alexandria database"}, "values": {"filled_shells": {"Ti 3d": {"electrons_per_atom": 2.9, "centre_eV": -1.34, "lower_mark_eV": -3.0, "upper_mark_eV": -0.3}, "V 3d": {"electrons_per_atom": 3.9, "centre_eV": -1.45, "lower_mark_eV": -2.8, "upper_mark_eV": -0.4}, "W 5d": {"electrons_per_atom": 5.2, "centre_eV": -1.93, "lower_mark_eV": -3.3, "upper_mark_eV": -0.6}}, "states_at_the_fermi_level_per_eV_per_atom": 1.0, "mean_states_per_eV_per_atom_in_ranges_from_the_fermi_level": {"−1.5 to 0 eV": 1.41, "−0.3 to 0 eV": 1.14, "0 to 0.3 eV": 1.02, "0 to 1.5 eV": 0.94}, "shares_at_the_fermi_level_percent": {"Ti 3d": 57, "V 3d": 17, "W 5d": 9, "the rest": 17}, "states_at_the_fermi_level_per_eV_per_atom_of_its_element": {"Ti 3d": 0.95, "V 3d": 0.85, "W 5d": 0.46}}, "ground_state": {"method": "r²SCAN", "program": "our DFT code", "energy_above_hull_meV_per_atom": 65, "magnetic_order": "antiferromagnetic"}, "notes_on_the_results": {"notes": ["Within 1.5 eV of the Fermi level the density of states, per eV and atom and averaged over about 0.1 eV, is highest (1.75) at −0.85 eV. It stays above half of that from −1.73 to +0.97 eV, which reaches beyond those 1.5 eV. Within 1.5 eV of the Fermi level it is lowest (0.48) at +1.20 eV."]}, "run_times": {"this_property": ["Our DFT code, r²SCAN single point with density of states (20 atoms, 210 k-points, 960-point k-mesh for the density of states, spin-polarised): 6.4 min on 16 vCPUs (AMD EPYC)."]}}